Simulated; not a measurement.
{"formula": "ScZrAl", "space_group": "P4/nmm", "property": "optical response and colour of a metal", "method": {"name": "r²SCAN", "program": "dft", "known_error": "In our tests on 21 metals, its reflectance near 633 nm missed the measured one by 4 percentage points in the median, but by 19 to 28 in copper, TiN and AuAl₂, and in an earlier test by 38 in VN."}, "notes": ["The spectrum is that of independent particles, without local fields or spin–orbit coupling. The free electrons' damping isn't calculated, but taken as 0.1 eV. The transitions between bands are smeared by 0.1 eV, and their lifetimes, which would smooth peaks and dips, are left out.", "A reflectance is a flat surface's at normal incidence, and the colour is that of its mirror reflection in daylight. They and ε are means over polarisations. The film is free-standing and has that mean ε, and the sunlight is AM1.5G. The sphere is far smaller than the wavelength, and a value for a range is a mean over photon energy.", "These are the figures of the magnetic order that is given, and can change much with that order. The plasma energy and colour can be far off if the moments are false.", "The lowest plasmon is taken as the first energy at which ε₁ rises through zero with an ε₂ under 2, or under 5 if that zero is sharp. The strongest peak of energy loss can lie far higher. Over 8 eV ε₁ often grazes zero, so the plasmon can be many eV wide, and another zero could have counted. Its energy hasn't been tested against measurement."], "caution": "The crystal's structure or ground state is in some doubt; see the notes after the results.", "values": {"unscreened_plasma_energy_of_free_electrons_eV": 3.15, "least_unscreened_plasma_energy_over_polarisations_eV": 1.83, "polarisation_of_plasmon_and_onset": "across c", "lowest_plasmon_eV": 15.07, "interband_onset_eV": null, "reflectance_percent": {"450 nm": 49, "550 nm": 53, "633 nm": 55, "650 nm": 55}, "permittivity_at_633_nm": {"ε1": -1.2, "ε2": 20}, "interband_ε2": {"0.5 eV": 75, "0.75 eV": 49, "1 eV": 38, "1.25 eV": 31, "1.5 eV": 24, "2 eV": 19, "3 eV": 13, "5 eV": 6.7}, "plasmonic_quality_−ε1/ε2_at_633_nm": 0.06, "colour_CIELAB": {"L*": 78, "a*": -1, "b*": 5, "C*": 5}, "sunlight_absorbed_by_an_opaque_piece_percent": 42, "daylight_through_a_10_nm_film_percent": 26, "width_of_hyperbolic_range_eV": 0.0, "absorption_of_a_small_sphere_in_water_um2_per_um3": {"400 to 700 nm": 17, "700 to 1350 nm": 5.5}, "mean_interband_ε2_from_800_to_2500_nm": 41}, "structure": {"origin_choice": 2, "cell": {"a": 3.119, "c": 12.948}, "sites": [["Sc", "2c", 0.25, 0.25, 0.0977], ["Zr", "2c", 0.25, 0.25, 0.4087], ["Al", "2c", 0.25, 0.25, 0.748]], "relaxed_in": "r²SCAN", "starting_structure": "a calculated one from the Alexandria database"}, "ground_state": {"method": "r²SCAN", "program": "dft", "energy_above_hull_meV_per_atom": 82, "magnetic_order": "ferromagnetic", "kind_of_order_is_decided_in_this_method": false}, "notes_on_the_results": {"notes": ["The free electrons' plasma energy is 3.15 eV (3.6 across c and 1.8 along c). The plasmon is given for light polarised across c, where the crystal conducts best. That polarisation's ε₁ first rises through zero at 1.69 eV, but with an ε₂ of 17 that is too damped to count as a plasmon. The lowest zero that is sharp, or has little loss, is the plasmon at 15.07 eV.", "Up to 8 eV, the mean ε₂ of the transitions between bands has a local peak of 7.3 at 6.4 eV. For light polarised across c, the ε₂ of the transitions between bands is already over 1 at 0.3 eV, the lowest energy that is looked at, so no onset is given. A clear window, in which it stays under 1 just above the plasmon, is looked for only where the plasmon lies under 5 eV.", "At 633 nm, by axis, ε is 0.72 + 19i across c and −4.9 + 21i along c. Depending on the polarisation, it reflects 53% across c and 59% along c, a contrast of 7 points by the unrounded values.", "The absorption of a small sphere of it in water has no strong, clear peak between 0.5 and 5 eV, but rises to 78 μm² per μm³ by 5 eV. The sphere's plasmon needs ε₁ near −3.5 and a small ε₂.", "From 0.3 eV, the lowest energy that is looked at, to 1.38 eV, ε₁ is negative for one polarisation and positive for another, and that is the widest of several such stretches. But to count as hyperbolic it has to be larger in size than ε₂ in both, and no such range is 0.05 eV wide. Within that stretch it comes nearest at 0.31 eV, where ε is −59 + 115i across c and 48 + 93i along c.", "The remaining notes are on the crystal's structure and ground state.", "The magnetic order is undecided, since the lowest states are too close to rank with confidence. DFT often gives a metal weak moments that the real one lacks, so this one's may not be real."]}, "run_times": {"this_property": ["r²SCAN single point with independent-particle optics (6 atoms, 676 k-points, 338-point k-mesh for the optics, 84 bands, k·p interpolation between the k-points, spin-polarised): 2.9 min on 4 vCPUs (Intel Xeon)."]}}